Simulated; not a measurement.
{"formula": "MgInSn4", "space_group": "P2_1/c", "property": "electric field gradients and quadrupole couplings", "method": {"name": "r²SCAN", "program": "dft", "known_error": "In our tests on 74 crystals, 83 quadrupole couplings of various elements lay typically 10% from the measured ones, and within 25% four times in five, though small ones can be far off."}, "notes": ["The gradients are for atoms at rest. Vzz is the tensor's principal value of largest size. A coupling is the size of eQVzz/h, for the isotope's tabulated quadrupole moment Q (Stone, IAEA, INDC(NDS)-0833, 2021). A site's number counts its element's sites in the structure's order.", "Spin–orbit coupling is left out, which can move the gradients at and beside In and Sn. In our tests it moved some heavy elements' by next to nothing, and Bi's in Bi₂Se₃ by over half.", "The remaining notes are on the crystal's structure and ground state.", "r²SCAN puts grey tin, the reference for Sn, about 0.1 eV per atom too far below white tin, the metal (against the real difference in Mehl et al., arXiv:2010.07168). So a metal's formation energy can be about 0.1 eV too high for each Sn atom, as our fit to measured intermetallics also finds, with a wide scatter. That changes its energy above the hull only where elemental Sn is a competing phase."], "caution": "Some of these results are doubtful; see the notes after them.", "values": {"sites": {"Mg": {"Vzz_1e21_V_per_m2": -0.84, "asymmetry": 0.15, "isotope": "25Mg", "quadrupole_coupling_size_MHz": 4.06, "highest_NQR_line_MHz": 1.21}, "In": {"Vzz_1e21_V_per_m2": -6.53, "asymmetry": 0.24, "Vzz_axis": "at 46° to its shortest bond (to Sn)", "isotope": "115In", "quadrupole_coupling_size_MHz": 122, "highest_NQR_line_MHz": 20.2}, "Sn1": {"Vzz_1e21_V_per_m2": -5.18, "asymmetry": 0.83}, "Sn2": {"Vzz_1e21_V_per_m2": 2.48, "asymmetry": 0.8}}}, "structure": {"cell": {"a": 6.391, "b": 9.174, "c": 5.686, "beta": 107.43}, "sites": [["Mg", "2a", 0, 0, 0], ["In", "2b", 0.5, 0, 0], ["Sn", "4e", 0.0965, 0.1594, 0.5672], ["Sn", "4e", 0.3994, 0.661, 0.9439]], "relaxed_in": "r²SCAN", "starting_structure": "a calculated one from the Alexandria database"}, "ground_state": {"method": "r²SCAN", "program": "dft", "energy_above_hull_meV_per_atom": 177, "magnetic_order": "none"}, "notes_on_the_results": {"notes": ["By Löwdin's projections, In's p orbital along the axis of Vzz holds 0.80 electrons, and the two across it 0.60 each on average. These counts move charge from anions to cations, so they compare only between sites with like neighbours, and to about 0.03 electron. In our tests an imbalance of under 0.2 electron followed the gradient poorly.", "At Mg, Sn1 and Sn2, a coarser mesh of k-points may change the gradient by up to a quarter, or by 0.04 × 10²¹ V/m² where it is small.", "Where the asymmetry is near 1, Vzz's sign and axis say little."]}, "run_times": {"this_property": ["r²SCAN single point with electric field gradients, 2 runs (12 atoms): 16 s (280 k-points) and 38 s (600 k-points) on 16 vCPUs (Intel Xeon).", "r²SCAN single point (12 atoms, 288 k-points): 24 s on 16 vCPUs (Intel Xeon).", "Together these used 21 vCPU-minutes."]}}